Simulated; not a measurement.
{"property": "hyperfine couplings of a paramagnetic defect, as ESR and ENDOR would see them", "host": "rock-salt MgO", "formula": "MgO", "defect": "N on a site of O next to a vacancy of Mg", "symbol": "N_O–v_Mg", "charge": 1, "spin_S": "1", "method": "Every coupling is calculated by DFT, and not measured, in the plane-wave PAW program VASP 6.6.1 (a patched build), with the tensors as in Szász, Hornos, Marsman and Gali (Phys. Rev. B 88, 075202). Each is under its method's name: the screened hybrid HSE06; DD-PBE0, an unscreened hybrid with a share of 1/ε∞ = 0.333 of exact exchange (with ε∞ from r²SCAN in our DFT code); the meta-GGA r²SCAN; or the GGA PBEsol. With less exact exchange a trapped carrier tends to spread further. The cell has 160 sites, on r²SCAN's lattice from our DFT code, with the Γ point alone, a cutoff of 405 eV and the PAW files Mg_pv, N and O. The starting structure and the spin came from an earlier search over sites, shapes and spins, in r²SCAN and HSE06 in our DFT code. HSE06 relaxed it at that spin, aiming at forces under 0.05 eV/Å. Each method was then made self-consistent at that one structure and spin, from HSE06's orbitals. The contact term includes VASP's perturbative term for the core's polarisation at N and O, which VASP finds with a GGA's potential in every method. It leaves out the frozen core's polarisation at Mg. The calculation is scalar-relativistic, with no spin–orbit coupling, and so has no g shift and no orbital term. It has no vibrations either. Nuclear spins, moments and abundances are from EasySpin's table, after Stone (IAEA INDC(NDS)-0658 and 0650).", "lab_check": "For nuclei other than transition-metal guests' own, the method passed its check against 73 measured couplings of 45 centres: HSE06's median error in a coupling's size was 7%, with 65 within 30%. DD-PBE0's was 7%, r²SCAN's 10% and PBEsol's 19%. HSE06's median error in 16 measured quadrupole couplings' sizes was 8%, and 58 of 71 centres had the point group of their source's model. Signs weren't checked, and many of the measured values were read from abstracts or from others' tables. Another 8 measured centres have no finished calculation.", "known_error": "In tests in HSE06 on a few centres, the largest coupling of the atom with the most spin changed by up to 7% in a cell twice as large (5 centres, in SiC, AlN, Si₃N₄ and HfO₂), by up to 3% with a higher cutoff and finer grids (9 centres), and by under 1% when relaxed further (10). In the first two of those tests, weaker couplings changed by up to 11% and 6%. All of those were at the Γ point. For five more centres in smaller cells of InGaZnO₄, In₂O₃ and ZnO, three of them at a mean-value point, the higher cutoff and finer grids changed none by over 4%. In narrower gaps the spin reaches further, and the errors are larger: for Se⁺ in Si, in PBEsol, 512 sites on a mesh changed the nearest Si's coupling by about 20%, and a weaker one by over a factor of two. Each PAW file was tested on a few small radicals or free ions, against all-electron X2C in PySCF in the same functional, with the coupling's operator by our own code. Each isotope below has VASP's error in a for the worst test with s-like spin, and for the worst with pure p or d spin, whose a comes from polarisation alone, where there was such a test. Those errors are percentages of the all-electron HSE06 value, and a positive one lies on the side away from zero. With p or d spin, much of r²SCAN's and PBEsol's difference from HSE06 in a is this error in the core's treatment, so b and the atoms' spins compare the functionals more fairly. The field gradients weren't tested in that way. Quadrupole couplings of B, Zn, Ga, Ge and In may be somewhat off. Searching 61 defects again, with three times the random moves, found a lower state at 7 of their 183 stable charges (4%).", "definitions": "Couplings are for H = S·A·I, with the state's whole spin S, and include the sign of the isotope's magnetic moment. The isotropic part a is the contact term. The axial part b is half of the dipolar principal value of largest size, so an axial tensor has a + 2b along its axis and a − b across it. At g = 2, 28.0 MHz splits a line by 1 mT. Vzz is the electric field gradient's principal value of largest size, and η is |Vxx − Vyy|/|Vzz|. In the methods other than HSE06, b and Vzz are from the principal values whose axes lie nearest to HSE06's. An atom's spin is the net spin, in electrons, of all the space that is nearer to it than to any other atom, so a vacancy's is shared among its neighbours. The parts by angular momentum are those within its PAW sphere, which misses much of a diffuse orbital and can take in some of a neighbour's. Places are in Å from the defect's middle. They and the axes are in the Cartesian frame of the primitive cell below. A small v is a vacancy.", "structure_in_HSE06": {"in_words": "One N lies between the sites, with 1 O at 1.30 Å and 1 Mg at 2.17 Å. A 6-fold site of Mg is empty, 1.11 Å from the N. A 6-fold site of O is empty, 1.31 Å from the N. The two empty sites are 2.10 Å apart.", "atoms_as_element_x_y_z_spin": ["N -0.08 -0.40 0.00 1.40", "O -0.80 -1.47 0.00 0.36", "Mg 1.26 -2.11 0.00 0.02", "O -0.99 2.43 0.00 0.01", "O -3.25 0.19 0.00 0.00", "Mg 1.02 0.19 2.25 0.01", "Mg 1.01 0.19 -2.25 0.01", "Mg 1.02 2.47 0.00 0.00", "Mg 3.37 0.21 0.00 0.00", "O -1.00 0.19 -2.29 0.05", "O -1.00 0.19 2.29 0.05", "O 1.09 -1.89 -2.07 0.02", "O 1.09 -1.90 2.07 0.02", "Mg -1.01 -1.84 2.22 0.01", "Mg -1.01 -1.84 -2.22 0.01", "Mg -3.05 2.24 0.00 0.00", "O 3.12 0.19 -2.04 0.00", "O 3.13 0.19 2.05 0.00", "Mg -3.05 0.21 2.05 0.00", "O 3.13 2.25 0.01 0.00", "Mg -1.02 2.24 -2.05 0.00", "Mg -1.02 2.24 2.05 0.00", "Mg -3.06 0.21 -2.05 0.00", "O 1.08 2.25 -2.06 0.00", "O 1.08 2.25 2.06 0.00"]}, "spin_on_all_atoms_by_element": {"HSE06": {"Mg": 0.07, "N": 1.4, "O": 0.53}, "DD-PBE0": {"Mg": 0.06, "N": 1.43, "O": 0.51}, "r²SCAN": {"Mg": 0.07, "N": 1.37, "O": 0.56}, "PBEsol": {"Mg": 0.09, "N": 1.28, "O": 0.62}}, "isotopes": {"¹⁴N": {"I": "1", "γ/2π_MHz/T": 3.078, "Q_barn": 0.02044, "natural_abundance_percent": 99.632, "tests_on_radicals": {"with s-like spin": {"all_electron_a_in_HSE06_MHz": 127, "VASP's_error_percent": {"HSE06": 2, "r²SCAN": 13, "PBEsol": 5}}, "with pure p spin": {"all_electron_a_in_HSE06_MHz": 26.2, "VASP's_error_percent": {"HSE06": 6, "r²SCAN": 67, "PBEsol": 22}}, "VASP's_error_in_b_in_HSE06_percent": 3}}, "¹⁷O": {"I": "5/2", "γ/2π_MHz/T": -5.774, "Q_barn": -0.0256, "natural_abundance_percent": 0.038, "tests_on_radicals": {"with s-like spin": {"all_electron_a_in_HSE06_MHz": -275, "VASP's_error_percent": {"HSE06": 3, "r²SCAN": 15, "PBEsol": 6}}, "with pure p spin": {"all_electron_a_in_HSE06_MHz": -58.8, "VASP's_error_percent": {"HSE06": 5, "r²SCAN": 69, "PBEsol": 19}}, "VASP's_error_in_b_in_HSE06_percent": 2}}, "²⁵Mg": {"I": "5/2", "γ/2π_MHz/T": -2.608, "Q_barn": 0.199, "natural_abundance_percent": 10.0, "tests_on_radicals": {"with s-like spin": {"all_electron_a_in_HSE06_MHz": -177, "VASP's_error_percent": {"HSE06": 0, "r²SCAN": -6, "PBEsol": 0}}, "VASP's_error_in_b_in_HSE06_percent": 1}}}, "about_the_shells": "No symmetry was imposed on the runs. The approximate point group has those of the crystal's operations that keep the nearby atoms within 0.07 Å (0.2 Å in a flexible network, if its bonds match), and the main spins and their couplings within 15%, in HSE06 or on a mesh if one was run. Spins and tensors are averaged over it, since the supercell and its k-point often have less symmetry than the defect. Where they split like nuclei by more than that, the group found is too low. A shell is the nuclei of one element that lie about as far from the defect's middle and whose principal values match within about 5% of the largest, by symmetry or by chance. Its values are their mean, and its place, neighbours and axis are those of one of them. Only the defect's own atoms, those with the most spin and the most strongly coupled are given, and none that lies nearly as close to the defect's image in the next cell. The values are for one frozen structure, whose spin can be gathered on fewer atoms than ESR finds. A real centre that hops or tunnels between like distortions shows their average, and one on another of the host's sites may differ.", "approximate_point_group": "Cs", "shells": [{"nucleus": "¹⁴N", "count": 1, "role": "the defect's own and the one with the most spin in HSE06", "place_Å": "-0.08 -0.40 0.00", "neighbours": "1 O at 1.30 Å and 1 Mg at 2.17 Å", "spin_on_each_atom": {"HSE06": 1.401, "DD-PBE0": 1.432, "r²SCAN": 1.369, "PBEsol": 1.283}, "spin_in_its_sphere_in_HSE06": {"s": 0.044, "p": 0.977}, "isotropic_a_MHz": {"HSE06": 38.2, "DD-PBE0": 41.7, "r²SCAN": 58.2, "PBEsol": 30.2}, "core's_part_of_a_in_HSE06_MHz": -39.0, "axial_b_MHz": {"HSE06": -20.4, "DD-PBE0": -20.9, "r²SCAN": -20.3, "PBEsol": -18.1}, "principal_values_in_HSE06_MHz": [60.6, 56.7, -2.64], "axis_of_b_in_HSE06": "0.65 0.76 0.00", "quadrupole_coupling_eQVzz/h_MHz": {"HSE06": 2.5, "DD-PBE0": 2.41, "r²SCAN": 2.84, "PBEsol": 2.82}, "η_in_HSE06": 0.12}, {"nucleus": "¹⁷O", "count": 1, "place_Å": "-0.80 -1.47 0.00", "from_the_nearest_atom_with_the_most_spin_Å": 1.3, "neighbours": "1 N at 1.30 Å and 4 Mg at 2.16 to 2.45 Å", "spin_on_each_atom": {"HSE06": 0.356, "DD-PBE0": 0.349, "r²SCAN": 0.351, "PBEsol": 0.362}, "spin_in_its_sphere_in_HSE06": {"s": 0.006, "p": 0.267}, "isotropic_a_MHz": {"HSE06": -17.3, "DD-PBE0": -20.6, "r²SCAN": -26.6, "PBEsol": -5.38}, "core's_part_of_a_in_HSE06_MHz": 25.3, "axial_b_MHz": {"HSE06": 16.3, "DD-PBE0": 16.4, "r²SCAN": 15.9, "PBEsol": 15.5}, "principal_values_in_HSE06_MHz": [-40.1, -27.1, 15.4], "axis_of_b_in_HSE06": "0.59 0.80 0.00", "quadrupole_coupling_eQVzz/h_MHz": {"HSE06": -9.85, "DD-PBE0": -10.1, "r²SCAN": -9.9, "PBEsol": -9.12}, "η_in_HSE06": 0.13}, {"nucleus": "¹⁷O", "count": 2, "place_Å": "-1.00 0.19 -2.29", "from_the_nearest_atom_with_the_most_spin_Å": 2.54, "neighbours": "5 Mg at 1.98 to 2.07 Å", "spin_on_each_atom": {"HSE06": 0.052, "DD-PBE0": 0.047, "r²SCAN": 0.064, "PBEsol": 0.075}, "spin_in_its_sphere_in_HSE06": {"s": 0.003, "p": 0.046}, "isotropic_a_MHz": {"HSE06": -8.93, "DD-PBE0": -9.09, "r²SCAN": -10.8, "PBEsol": -8.05}, "core's_part_of_a_in_HSE06_MHz": 3.72, "axial_b_MHz": {"HSE06": -4.74, "DD-PBE0": -4.38, "r²SCAN": -5.65, "PBEsol": -6.08}, "principal_values_in_HSE06_MHz": [-18.4, -4.31, -4.07], "axis_of_b_in_HSE06": "0.49 -0.04 0.87", "quadrupole_coupling_eQVzz/h_MHz": {"HSE06": 1.18, "DD-PBE0": 1.23, "r²SCAN": 1.01, "PBEsol": 0.91}, "η_in_HSE06": 0.22}, {"nucleus": "¹⁷O", "count": 1, "place_Å": "-0.99 2.43 0.00", "from_the_nearest_atom_with_the_most_spin_Å": 2.97, "neighbours": "5 Mg at 2.00 to 2.07 Å", "spin_on_each_atom": {"HSE06": 0.013, "DD-PBE0": 0.011, "r²SCAN": 0.017, "PBEsol": 0.021}, "spin_in_its_sphere_in_HSE06": {"s": 0.001, "p": 0.011}, "isotropic_a_MHz": {"HSE06": -2.06, "DD-PBE0": -2.07, "r²SCAN": -2.55, "PBEsol": -2.0}, "core's_part_of_a_in_HSE06_MHz": 0.9, "axial_b_MHz": {"HSE06": -1.41, "DD-PBE0": -1.3, "r²SCAN": -1.75, "PBEsol": -1.96}, "principal_values_in_HSE06_MHz": [-4.87, -0.67, -0.64], "axis_of_b_in_HSE06": "-0.25 0.97 0.00", "quadrupole_coupling_eQVzz/h_MHz": {"HSE06": 1.06, "DD-PBE0": 1.07, "r²SCAN": 0.92, "PBEsol": 0.89}, "η_in_HSE06": 0.38}, {"nucleus": "¹⁷O", "count": 2, "place_Å": "1.09 -1.90 2.07", "from_the_nearest_atom_with_the_most_spin_Å": 2.81, "neighbours": "6 Mg at 2.09 to 2.18 Å", "spin_on_each_atom": {"HSE06": 0.017, "DD-PBE0": 0.016, "r²SCAN": 0.019, "PBEsol": 0.022}, "spin_in_its_sphere_in_HSE06": {"p": 0.014}, "isotropic_a_MHz": {"HSE06": -1.07, "DD-PBE0": -1.06, "r²SCAN": -1.7, "PBEsol": -0.97}, "core's_part_of_a_in_HSE06_MHz": 1.18, "axial_b_MHz": {"HSE06": -1.74, "DD-PBE0": -1.67, "r²SCAN": -1.94, "PBEsol": -1.99}, "principal_values_in_HSE06_MHz": [-4.55, 0.76, 0.57], "axis_of_b_in_HSE06": "0.00 0.79 -0.61", "quadrupole_coupling_eQVzz/h_MHz": {"HSE06": 0.56, "DD-PBE0": 0.56, "r²SCAN": 0.58, "PBEsol": 0.55}, "η_in_HSE06": 0.79}, {"nucleus": "²⁵Mg", "count": 1, "place_Å": "1.26 -2.11 0.00", "from_the_nearest_atom_with_the_most_spin_Å": 2.17, "neighbours": "5 O at 1.94 to 2.16 Å and 1 N at 2.17 Å", "spin_on_each_atom": {"HSE06": 0.025, "DD-PBE0": 0.024, "r²SCAN": 0.024, "PBEsol": 0.03}, "spin_in_its_sphere_in_HSE06": {"s": -0.001, "p": 0.002, "d": 0.004}, "isotropic_a_MHz": {"HSE06": 1.08, "DD-PBE0": 1.25, "r²SCAN": 0.86, "PBEsol": 0.2}, "axial_b_MHz": {"HSE06": -0.52, "DD-PBE0": -0.52, "r²SCAN": -0.51, "PBEsol": -0.48}, "principal_values_in_HSE06_MHz": [1.74, 1.47, 0.05], "axis_of_b_in_HSE06": "-0.21 0.98 0.00", "quadrupole_coupling_eQVzz/h_MHz": {"HSE06": 3.66, "DD-PBE0": 3.81, "r²SCAN": 3.64, "PBEsol": 3.34}, "η_in_HSE06": 0.03}, {"nucleus": "²⁵Mg", "count": 2, "place_Å": "-1.01 -1.84 2.22", "from_the_nearest_atom_with_the_most_spin_Å": 2.81, "neighbours": "6 O at 2.03 to 2.26 Å", "spin_on_each_atom": {"HSE06": 0.006, "DD-PBE0": 0.005, "r²SCAN": 0.006, "PBEsol": 0.009}, "spin_in_its_sphere_in_HSE06": {"s": 0.001, "p": 0.001}, "isotropic_a_MHz": {"HSE06": -1.12, "DD-PBE0": -1.03, "r²SCAN": -1.21, "PBEsol": -1.5}, "axial_b_MHz": {"HSE06": -0.28, "DD-PBE0": -0.27, "r²SCAN": -0.28, "PBEsol": -0.29}, "principal_values_in_HSE06_MHz": [-1.68, -0.87, -0.82], "axis_of_b_in_HSE06": "-0.20 -0.32 0.92", "quadrupole_coupling_eQVzz/h_MHz": {"HSE06": 6.61, "DD-PBE0": 6.6, "r²SCAN": 6.55, "PBEsol": 6.17}, "η_in_HSE06": 0.49}, {"nucleus": "¹⁷O", "count": 2, "place_Å": "-3.08 -1.90 -2.08", "from_the_nearest_atom_with_the_most_spin_Å": 3.95, "neighbours": "6 Mg at 2.07 to 2.15 Å", "spin_on_each_atom": {"HSE06": 0.003, "DD-PBE0": 0.003, "r²SCAN": 0.004, "PBEsol": 0.005}, "spin_in_its_sphere_in_HSE06": {"p": 0.002}, "isotropic_a_MHz": {"HSE06": -0.58, "DD-PBE0": -0.56, "r²SCAN": -0.75, "PBEsol": -0.69}, "core's_part_of_a_in_HSE06_MHz": 0.2, "axial_b_MHz": {"HSE06": -0.41, "DD-PBE0": -0.38, "r²SCAN": -0.46, "PBEsol": -0.5}, "principal_values_in_HSE06_MHz": [-1.39, -0.2, -0.15], "axis_of_b_in_HSE06": "0.72 0.13 0.68", "quadrupole_coupling_eQVzz/h_MHz": {"HSE06": 0.54, "DD-PBE0": 0.54, "r²SCAN": 0.54, "PBEsol": 0.53}, "η_in_HSE06": 0.86}], "zero_field_splitting": {"about": "It's for H = D(Sz² − S(S+1)/3) + E(Sx² − Sy²), and has only the electrons' magnetic dipole interaction, in one spin-polarised determinant. That leaves out spin–orbit coupling, which matters beside heavier atoms, or where two spins share one atom or a diatomic. It isn't corrected for spin contamination, which can change it by tens of per cent. A D or an E under about 150 MHz can be wholly the supercell's, and where E is near D/3, D's sign means little. Unless symmetry makes it zero, a small E beside a large D is rough, and is given only as a bound. It missed its check against 8 measured centres in diamond, SiC and h-BN: HSE06's median error in D's size was 42%, with 6 too large, and PBEsol's was 23%.", "D_MHz": {"HSE06": 41131, "DD-PBE0": 43188, "r²SCAN": 41154, "PBEsol": 32883}, "size_of_E_MHz": {"HSE06": "under 460", "DD-PBE0": "under 490", "r²SCAN": "under 500", "PBEsol": "under 450"}, "axis_in_HSE06": "0.64 0.77 0.00"}, "agreement_between_methods": {"about": "Each is against HSE06. The overlap is 1 − Σ|s − s′|/Σ(|s| + |s′|) over all atoms, and is 1 where their spins are the same. The counts and the mean are over the shells above that have a principal value of 5 MHz or more in HSE06, and the mean is of the changes' sizes, in the principal value whose axis lies nearest to that of HSE06's largest.", "DD-PBE0": {"overlap_of_the_atoms'_spins": 0.98, "shells_with_the_same_sign_of_a": "3 of 3", "same_strongest_shell": true, "mean_change_in_the_largest_principal_value_percent": 6}, "r²SCAN": {"overlap_of_the_atoms'_spins": 0.98, "shells_with_the_same_sign_of_a": "3 of 3", "same_strongest_shell": true, "mean_change_in_the_largest_principal_value_percent": 25}, "PBEsol": {"overlap_of_the_atoms'_spins": 0.94, "shells_with_the_same_sign_of_a": "3 of 3", "same_strongest_shell": true, "mean_change_in_the_largest_principal_value_percent": 20}}, "host_crystal": {"space_group": "Fm-3m", "primitive_cell_Å": ["2.1019 -2.1019 0.0000", "-2.1019 0.0000 -2.1019", "2.1019 2.1019 0.0000"], "supercell_matrix": [[1, 4, 5], [-1, -2, 3], [3, -2, -1]], "nearest_image_Å": 12.6}, "run_times": ["a rough start in PBEsol or PBEsol+U, an HSE06 relaxation, and the couplings in HSE06 and then in the three other methods, in VASP (159 atoms): 6,589 s on 16 vCPUs (Intel Xeon)."]}